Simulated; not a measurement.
{"formula": "PbHSe", "space_group": "P2_1/c", "property": "electric field gradients and quadrupole couplings", "method": {"name": "r²SCAN+rVV10", "program": "dft", "known_error": "In our tests on 74 crystals, 83 quadrupole couplings of various elements lay typically 10% from the measured ones, and within 25% four times in five, though small ones can be far off."}, "notes": ["The gradients are for atoms at rest. Vzz is the tensor's principal value of largest size. A coupling is the size of eQVzz/h, for the isotope's tabulated quadrupole moment Q (Stone, IAEA, INDC(NDS)-0833, 2021).", "Spin–orbit coupling is left out, which can move the gradients at and beside Pb. In our tests it moved some heavy elements' by next to nothing, and Bi's in Bi₂Se₃ by over half.", "We haven't compared a gradient at Pb with measurement, so the known error doesn't cover it.", "Our tests had no ²H.", "The remaining notes are on the crystal's structure and ground state.", "Without spin–orbit coupling, the gap in r²SCAN+rVV10 of a compound of Pb, Bi or Po can be far wider than the real one, as it is in PbTe and Bi₂Te₃.", "With spin–orbit coupling a gap in r²SCAN+rVV10 is usually too narrow, so it needn't be nearer the real one than the gap without."], "values": {"sites": {"Pb": {"Vzz_1e21_V_per_m2": -18.3, "asymmetry": 0.03}, "H": {"Vzz_1e21_V_per_m2": 3.07, "asymmetry": 0.01, "Vzz_axis": "towards a neighbouring H", "isotope": "2H", "quadrupole_coupling_size_MHz": 0.212, "highest_NQR_line_MHz": 0.16}, "Se": {"Vzz_1e21_V_per_m2": 0.24, "asymmetry": 0.58}}}, "structure": {"cell": {"a": 8.574, "b": 4.354, "c": 8.711, "beta": 90.17}, "sites": [["Pb", "4e", 0.1662, 0.2488, 0.3748], ["H", "4e", 0.4685, 0.5422, 0.5211], ["Se", "4e", 0.1598, 0.7495, 0.1251]], "relaxed_in": "r²SCAN+rVV10", "starting_structure": "a calculated one from the Alexandria database"}, "ground_state": {"method": "r²SCAN+rVV10", "program": "dft", "energy_above_hull_meV_per_atom": 85, "magnetic_order": "none"}, "notes_on_the_results": {"notes": ["Among the atoms of H, Vzz lies along 2 different directions."]}, "run_times": {"this_property": ["r²SCAN+rVV10 single point with electric field gradients (12 atoms, 108 k-points): 12 s on 16 vCPUs (Intel Xeon)."]}}